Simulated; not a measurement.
{"step": "CCCC* → CCC* + C*", "face": "θ-CuAl₂(001)", "about": "Part of a survey of atoms and small clusters of C, B, Si and P, some with N or O, which a precursor or co-reactant might leave in the thermal atomic layer deposition of CuAl2 on itself. The slab was cut from the crystal at rev-vdW-DF2's lattice (a = 6.044, c = 4.870 Å), and is 7.1 Å thick, with its lowest 55% of atoms held and Al outermost. In rev-vdW-DF2 it had the lowest surface energy of 29 endings of 9 low-index faces that aren't polar, each in its smallest cell, at chemical potentials midway between those of the film's equilibria with its two neighbouring solids. In rev-vdW-DF2's tests of this slab with Cl, CO and an adatom, a finer k-mesh than the energies' moved an energy of adsorption by up to 0.07 eV (5.8%), a wider cell (where the site was the same) by 0.02 eV (1.8%), and more held layers by 0.10 eV (8.0%), where the percentages are of those energies' mean size. The film is taken to be this form of the crystal, though it may grow in another, or be amorphous.", "method": "Plane-wave PAW DFT in our DFT code. rev-vdW-DF2 made the structures and vibrations, from starts that learned potentials proposed, and r²SCAN+rVV10, optB88-vdW and RPBE are single points on those structures. optB88-vdW is close kin to rev-vdW-DF2, so their agreement shows little, and RPBE has no dispersion, so it binds large fragments too weakly. A star marks what is adsorbed. Each fragment is alone in its cell on a clean face, where a film that grows is crowded and rough. Energies are electronic, with no zero-point energy unless they say so. The slab is Al64Cu24, with its lowest 48 atoms held, in a cell of 1.46 nm² by 22.5 Å, with a dipole correction. Its k-mesh is 3×3 for structures and 3×3 for energies, which are extrapolated from a Gaussian smearing of 0.2 eV. Each energy had a search for lower electronic states. rev-vdW-DF2's also tested for a magnet, and the other methods have spin only where it found one. Wavenumbers are with the slab held still, so by the reduced mass the stretch of a bond to one of its atoms is too low, by up to about half where that atom is much the lighter. Reactants and products are each at their lowest found, and apart, from runs that aren't among those timed here. Atoms count as bonded within 1.22 times the sum of their covalent radii plus 0.1 Å, and hollows of different stacking aren't told apart.", "search": "The learned potential PET-MAD began 18 scans and 40 guesses with the bonds half made, and refined the lowest, which it also tried at 24 other places. Another learned potential climbed from 32 copies of the lowest tops. DFT tried 4 of the lowest paths, and a lower one may exist. Moves between sites and conformers are taken to be faster than the step. One calculator jumped between all these structures, which is the likely cause of any warning on its trajectory's energy.", "known_errors": ["Against 15 barriers of small molecules on Ru, Rh, Ir and NiAl, derived from measurements (three are those of functionals that match molecular beams, one of them RPBE), the mean absolute error was 0.41 eV (46% of the mean size) in rev-vdW-DF2, 0.50 (55%) in r²SCAN+rVV10, 0.35 (39%) in optB88-vdW and 0.16 (18%) in RPBE. On average rev-vdW-DF2 put the 7 from the gas 0.56 eV (77%) too low, the 5 splittings on the surface 0.29 eV (31%) too low and the 3 recombinations 0.28 eV (22%) too high. In rev-vdW-DF2, 29 differences between them of over 0.2 eV (0.87 on average) were 58% off, and 86% had the right sign. So rev-vdW-DF2 missed our pass mark (0.2 eV and 25%, with differences under 50% off and 85% right in sign). RPBE met it. Trends between faces are barely tested. No measured case had a halogen, a precursor or a large ligand, or was on Mo or a silicide.", "No measured case had B, Si, P, a bare cluster or a C–C scission, and the error in an energy of formation grows with each atom.", "A random 162 steps were searched again on PET-MAD alone, about three times as hard and from another seed. In rev-vdW-DF2 its top was over 0.1 eV lower (about 14% of a typical barrier) in 24, and that much higher in 11. Only 10 of the lower ones were converged saddles that lead to the products, and those were at most 0.5 eV lower.", "As a test of the program alone, VASP made r²SCAN+rVV10 single points on the same structures for 1099 steps of smaller fragments without spin. Its barriers differed from our DFT code's by a mean 0.004 eV (0.6% of their mean size), and by at most 0.03."], "outcome": "The top is a saddle that was converged on DFT's forces, with a negative curvature along its mode. DFT relaxations from its two sides gave the structures before and after it. Those could stop at 0.05 eV/Å, so either may be a shelf and no true minimum.", "top_above_the_reactants_eV": {"rev-vdW-DF2": 1.39, "r²SCAN+rVV10": 1.47, "optB88-vdW": 1.32, "RPBE": 1.53, "range": "0.21 eV, 15% of their mean size (0.15 eV without RPBE)"}, "reaction_energy_eV": {"rev-vdW-DF2": 0.2, "r²SCAN+rVV10": 0.33, "optB88-vdW": 0.01, "RPBE": 0.06, "range": "0.32 eV, 213% of their mean size (0.32 eV without RPBE)", "signs": "too near zero to tell"}, "rates": {"about": "By transition-state theory, at kT/h over the highest in free energy of the top and the two sides, with no tunnelling, diffusion or count of equivalent paths. Where two fragments meet, a constant is per site, and is to be multiplied by both coverages. The adsorbate's atoms vibrate harmonically on a rigid slab, with imaginary modes and those under 50 cm⁻¹ raised to that, which understates the entropy of what is loosely bound.", "°C": [200, 300, 400], "forward": {"rev-vdW-DF2_zero_point_change_to_the_top_eV": -0.05, "rev-vdW-DF2_prefactor_over_the_top_at_300_°C_per_s": "5.9e+12", "log10_rate_constant_per_s": {"rev-vdW-DF2": [-1.5, 1.0, 2.8], "r²SCAN+rVV10": [-2.4, 0.3, 2.2], "optB88-vdW": [-0.8, 1.6, 3.3], "RPBE": [-3.0, -0.2, 1.8], "range": [2.2, 1.8, 1.5], "range_without_RPBE": [1.6, 1.3, 1.1]}}, "backward": {"rev-vdW-DF2_zero_point_change_to_the_top_eV": -0.04, "rev-vdW-DF2_prefactor_over_the_top_at_300_°C_per_s": "7.9e+12", "log10_rate_constant_per_s": {"rev-vdW-DF2": [0.6, 2.8, 4.4], "r²SCAN+rVV10": [1.1, 3.2, 4.7], "optB88-vdW": [-0.7, 1.7, 3.4], "RPBE": [-2.4, 0.3, 2.2], "range": [3.5, 2.9, 2.5], "range_without_RPBE": [1.8, 1.5, 1.3]}}}, "in_rev-vdW-DF2": {"apart": {"CCCC*": "C to 2 Al; C to 1 Al (×2); C to 3 Al", "C*": "C to 4 Al and 1 Cu", "CCC*": "C to 2 Al (×3)"}, "along_the_path": {"before": {"eV_against_the_top_on_the_structures_mesh": -0.25, "parting_C1–C2_Å": 1.57, "bonded": "C to 3 Al and 1 Cu; C to 2 Al (×2); C to 1 Al"}, "top": {"eV_against_the_top_on_the_structures_mesh": 0.0, "parting_C1–C2_Å": 2.03, "bonded": "C to 4 Al and 1 Cu; C to 2 Al (×3)"}, "after": {"eV_against_the_top_on_the_structures_mesh": -0.8, "parting_C1–C2_Å": 2.9, "bonded": "C to 4 Al and 1 Cu; C to 2 Al; C to 1 Al; C to 3 Al"}}, "at_the_top": {"bonds_to_the_slab_Å": {"C1–Al(s)": [2.03, 2.04, 2.09, 2.14], "C1–Cu(s)": [2.06], "C2–Al(s)": [1.96, 2.03], "C3–Al(s)": [2.3, 2.52], "C4–Al(s)": [2.0, 2.1]}, "own_bonds_Å": {"C2–C3": 1.36, "C3–C4": 1.29}, "bader_charge_e": -4.56, "bader_charges_e": {"C1": -2.14, "C2": -0.98, "C3": -0.49, "C4": -0.94}, "work_function_eV": {"clean": 4.06, "with_it": 4.36}, "d_band_centre_of_the_bonded_atoms_when_clean_eV": -3.8, "largest_move_of_a_slab_atom_Å": 0.73, "wavenumbers_cm-1": "178i 260 325 351 372 401 440 483 534 561 1181 1680", "structure_Å": "C1 0.00 0.00 -0.34; C2 -0.65 -0.58 1.50; C3 -1.07 0.65 1.92; C4 -1.48 1.87 1.83; Al(s) -0.14 -0.53 -2.29; Cu(s) 1.93 0.49 -0.89; Al(s) -2.01 -0.67 -0.01; Al(s) -0.01 1.92 0.32; Al(s) 0.58 -1.79 0.57; Al(s) -2.82 2.51 0.49"}}, "notes_on_the_results": {"doubts": ["CCC* moves an atom of the slab by 0.86 Å, so it doesn't simply lie on the face as that was cut."]}, "run_times": ["a search for a fragment's poses with the learned potential PET-MAD (92 atoms): 606 s on 16 vCPUs (Intel Xeon).", "a search for a step's saddles with the learned potential PET-MAD (92 atoms): 1,389 s on 16 vCPUs (AMD EPYC).", "rev-vdW-DF2 search for a saddle and its ends in our DFT code, with the learned potential PET-MAD choosing the steps, 2 runs (92 atoms): 581 to 4,302 s each on 16 vCPUs (AMD EPYC, Intel Xeon).", "rev-vdW-DF2 relaxation of a slab in our DFT code (88 atoms): 45 s on 16 vCPUs (AMD EPYC).", "rev-vdW-DF2 single point on a slab in our DFT code, with a search for lower electronic states, 3 runs (88 to 92 atoms): 23 to 512 s each on 16 vCPUs (AMD EPYC, Intel Xeon).", "r²SCAN+rVV10 single point on a slab in our DFT code, with a search for lower electronic states, 2 runs (88 to 92 atoms): 96 to 130 s each on 16 vCPUs (AMD EPYC).", "optB88-vdW single point on a slab in our DFT code, with a search for lower electronic states, 2 runs (88 to 92 atoms): 29 to 65 s each on 16 vCPUs (AMD EPYC, Intel Xeon).", "RPBE single point on a slab in our DFT code, with a search for lower electronic states, 2 runs (88 to 92 atoms): 28 to 40 s each on 16 vCPUs (AMD EPYC).", "searches for saddles and their ends with a learned potential, and not DFT (92 atoms): 14 s on one shared H100.", "rev-vdW-DF2 force constants of an adsorbate by finite differences in our DFT code (92 atoms): 850 s on 16 vCPUs (Intel Xeon)."]}